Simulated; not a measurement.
{"formula": "MgCrSi2O6", "space_group": "P2_1/c", "property": "effective masses", "method": {"name": "r²SCAN+U without spin–orbit coupling or phonons, as the bare bands' conductivity masses, averaged over each edge's carriers at 300 K", "program": "The DFT code and BoltzTraP2 26.3.1"}, "notes": ["A carrier's mass is the harmonic mean over directions.", "The distance to the next band is the least at one k-point, among the states within 0.1 eV of the edge.", "The moments are held in their order, which a real crystal may have lost at 300 K. Another order, even of nearly the same energy, can halve or double a heavy mass.", "Values are capped at 50 mₑ. A heavier mass is only rough, and the interpolation's noise can make it far too light.", "These masses can depend strongly on the U, and with the same U two codes differed by a quarter in one of our tests. Real carriers in such a crystal may hop as small polarons, which are left out.", "Coordinates of k are in the reciprocal axes of the conventional cell.", "The remaining notes are on the crystal's structure and ground state.", "In our tests on oxides, the gap in r²SCAN with a U missed measured ones by 0.5 eV on average, and was about as often too wide as too narrow.", "r²SCAN+U can choose the wrong magnetic order, or give one to a crystal that really has none."], "caution": "Some of these results are doubtful; see the notes after them.", "structure": {"cell": {"a": 9.381, "b": 9.25, "c": 5.179, "beta": 101.85}, "sites": [["Mg", "4e", 0.2524, -0.0102, 0.0403], ["Cr", "4e", 0.2537, 0.1499, 0.534], ["Si", "4e", 0.0367, 0.6634, 0.7305], ["Si", "4e", 0.44, 0.6605, 0.1624], ["O", "4e", 0.0985, 0.726, 0.476], ["O", "4e", 0.1095, 0.5084, 0.7734], ["O", "4e", 0.1416, 0.1672, 0.8314], ["O", "4e", 0.3478, 0.5274, 0.238], ["O", "4e", 0.3863, 0.1328, 0.266], ["O", "4e", 0.3973, 0.7002, 0.8402]], "relaxed_in": "r²SCAN+U (U = 1 eV on Cr)", "starting_structure": "a calculated one from the Materials Project"}, "values": {"electron_mass_mₑ": 12, "electron_masses_by_direction_mₑ": {"along b": 8.4, "at 24° from [101]": 11, "at 9° from [10−1]": 20}, "electron_density_of_states_mass_mₑ": 5.4, "effective_density_of_conduction_states_at_300_K_per_cm3": 3.2e+20, "conduction_bottom_at": "Γ", "distance_to_the_next_conduction_band_of_its_spin_eV": 0.0, "hole_mass_mₑ": 27, "hole_masses_by_direction_mₑ": {"along b": 9.8, "at 8° from the normal to the ab plane": "over 50", "at 8° from a": "over 50"}, "hole_density_of_states_mass_mₑ": 17, "effective_density_of_valence_states_at_300_K_per_cm3": 1.8e+21, "valence_top_at": "zone-boundary point k = (0.5, 0, 0)", "distance_to_the_next_valence_band_of_its_spin_eV": 0.0}, "ground_state": {"method": "r²SCAN+U", "program": "dft", "energy_above_hull_meV_per_atom": 74, "magnetic_order": "antiferromagnetic"}, "notes_on_the_results": {"notes": ["The valence band comes within 0.02 eV of its top at Γ too.", "Holes, whose edge lies at the zone-boundary point k = (0.5, 0, 0): 9.84 mₑ along b, 150 at 8° from the normal to the ab plane and 370 at 8° from a, with a harmonic mean of 27.1. Their band comes within 0.02 eV of that edge at Γ, where the gap counts as direct. Their density-of-states mass, with all bands and valleys, is 17.2 mₑ. At the edge's own wavevector, the next band of its spin lies 0.08 eV lower. Among the states within 0.1 eV of the edge, that vertical distance falls to zero.", "The remaining notes are on the crystal's structure and ground state.", "The crystal's relaxation moved far from the starting structure.", "Another structure of this formula, one from the Materials Project in space group Pbca, lies 36 meV per atom below the crystal.", "The lowest calculated mixture of competing phases rests on the fitted energy of Cr, with which that metal's compounds are usually off by 0.1 eV for each of its atoms, and seldom by over 0.3. Alloys and other metal-rich compounds of Cr are left out in r²SCAN+U, and one of them might lower the mixture."], "on_the_method": {"known_error": "We have no test on magnets or on bands as narrow as its electrons' and holes', whose masses depend strongly on the functional and the U, and whose real carriers often hop as small polarons."}}, "run_times": {"this_property": ["r²SCAN+U single point with band energies, 5 runs (40 atoms, 84 k-points, spin-polarised): from 1.9 min (bands at 48 k-points) to 6.0 min (bands at 320 k-points) on 16 vCPUs (Intel Xeon), summing to 19 min.", "BoltzTraP2, band interpolation and Boltzmann transport (40 atoms, 10 bands, 316 irreducible k-points): 5 s on 4 vCPUs (Intel Xeon).", "Together these used 5.0 vCPU-hours."]}}